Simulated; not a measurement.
{"formula": "YPSe3S", "space_group": "P-1", "property": "point defect", "of": {"defect": "S on Se's site", "site": ["Se", "2i", 0.1225, 0.533, 0.7679]}, "method": {"name": "r²SCAN+rVV10 supercell at one k-point, searched from several starting structures in PBEsol, corrected for its size, and set against HSE06's band edges", "program": "VASP 6.6.1, with our DFT code for the band edges and the permittivity, and pydefect 0.10.1 for the correction"}, "notes": ["Charges from +2 to −2 were calculated, in a supercell of 48 atoms whose images lie 11.0 Å apart. There, at one mean-value k-point, away from Γ, VASP relaxed 17 defect structures with PBEsol, and then, with r²SCAN+rVV10, the best at each charge that the defect held. A relaxation stops, often at its first step in the second functional, once it is predicted to gain under 4 meV more in the first or 8 meV in the second, and that gain is counted. One that runs out of steps may have up to 50 meV left. The size correction (after Kumagai and Oba) uses a static permittivity of 5.5 to 10.8 by axis. Of three sites it is on the one that is lowest at a charge of 0, by 0.00 and 0.04 eV in PBEsol. Its other charges were started only there, and on another site its levels may differ.", "An electron that might trap itself beside it wasn't sought. Only the nearest neighbours are listed, so longer bonds may be left out.", "The remaining notes are on the crystal's structure and ground state.", "The gap in r²SCAN+rVV10 is typically 20 to 30% too narrow, by our tests."], "caution": "Some of these results are doubtful; see the notes after them.", "structure": {"cell": {"a": 6.664, "b": 6.819, "c": 7.162, "alpha": 84.92, "beta": 88.39, "gamma": 80.21}, "sites": [["Y", "2i", 0.2122, 0.1963, 0.0662], ["P", "2i", 0.3076, 0.7704, 0.7986], ["Se", "2i", 0.0753, 0.0421, 0.7341], ["Se", "2i", 0.1225, 0.533, 0.7679], ["Se", "2i", 0.4276, 0.2614, 0.3846], ["S", "2i", 0.3949, 0.7772, 0.0727]], "relaxed_in": "r²SCAN+rVV10", "starting_structure": "a calculated one from the Open Quantum Materials Database"}, "values": {"stable_charges": null, "transition_levels": null, "formation_energy_with_fermi_level_at_valence_band_top_eV": null, "formation_energy_with_fermi_level_in_mid_gap_eV": null}, "ground_state": {"method": "r²SCAN+rVV10", "program": "our DFT code", "energy_above_hull_meV_per_atom": 15, "magnetic_order": "none"}, "notes_on_the_results": {"notes": ["The band edges are HSE06's, by our DFT code, 2.1 eV apart. Aligned by the mean electrostatic potential, HSE06's valence-band top lies 0.30 eV below r²SCAN+rVV10's, and its conduction-band bottom 0.27 eV above r²SCAN+rVV10's, whose gap is 1.58 eV with the supercell's settings. Unless it is said below, a deep level stays put while those edges move, so its depth changes by that edge's shift.", "The defect's levels aren't settled, since at a charge of +2 the whole cell rearranged. Started from the same rearrangement, the perfect supercell gains nothing that matters in PBEsol, so the rearrangement is the defect's own, and reaches too far for this cell.", "The study goes on without counting those runs of the defect, so none of the numbers below is settled. That leaves no calculated state at a charge of +2, though one there may be stable. It may lie far lower, so any formation energy below may be far too high, and any charge beyond those that were calculated is a guess. As the Fermi level rises through the gap, the defect's charge goes from +1 to 0. (+1/0) lies 0.24 eV above the valence-band top and 1.91 eV below the conduction-band bottom: its hole traps itself on a pair of Se that were 3.84 Å apart. That comes from the closed shell's own orbital, counted from the band edge, which avoids the self-interaction that spreads such a carrier. This level moves with that edge, so HSE06's shift is no part of its depth. This study doesn't try the perfect crystal, which may trap a hole as deeply by itself.", "At a charge of 0, it has 1 P at 2.05 Å and 2 Y at 2.81 to 2.86 Å, where Se had 1 P at 2.22 Å and 2 Y at 2.94 to 2.99 Å. At a charge of +1 the defect has the trapped hole. It is shared by two Se, which close from 3.84 to 3.20 Å and hold 38% and 35% of its orbital.", "Formation energy, not settled: 0.01 eV with the Fermi level in mid-gap (−0.23 eV at the valence-band top and 0.01 eV at the conduction-band bottom), under the conditions of growth that favour the defect most, with chemical potentials, counted from the elements at 0 K, of −0.36 eV for S and 0.00 eV for Se, in equilibrium with solid YPSe₄ (structure by analogy) and solid YPS₄ from the Materials Project. Where the energy is below zero, the defect would form until it had moved the Fermi level. These energies put the crystal 15 meV per atom above its competing phases of other formulas, which is within the functional's error, so it is taken as level with them, which narrows the chemical potentials' range or fixes them.", "At a charge of +1 the defect can capture an electron from the conduction-band bottom, which frees 1.91 eV. Its luminescence isn't settled, since its levels aren't, so these numbers are only for information. The atoms then move, by 5.0 amu^½ Å in mass-weighted distance, and give 0.54 eV to phonons, so the emission peaks at 1.37 eV. Of that relaxation, 0.09 eV is the correction for the cell's size, mostly for the ions' polarisation beyond it. The motion and its forces are only those within the cell. By the forces that set off that motion, the phonons' mean energy is 33 meV, and so the Huang–Rhys factor is 16. That makes the band 0.32 eV wide at half its height in the cold, and 0.42 eV at 300 K. The two states' parabolas cross 0.86 eV up, which is the classical barrier to capture without light. Any error in HSE06's gap passes into these energies.", "At a charge of +2 at least one starting structure didn't settle, or rearranged the whole cell, and is left out.", "These further numbers aren't settled. A state at a charge of +2 isn't counted, since the whole cell rearranged. If it is counted, then by r²SCAN+rVV10's own states, at +2, 0 and −2, without the trapped one, the uncounted state at a charge of +2 misses being stable by 0.76 eV.", "The remaining notes are on the crystal's structure and ground state.", "Another structure of this formula, one from OQMD in space group P-1 too but with its atoms arranged differently, lies 13 meV per atom below the crystal."], "on_the_method": {"known_error": "This sort of defect wasn't checked systematically, but donors' levels deeper than 0.1 eV were 0.4 eV from measured ones on average, and anion vacancies' 0.6 eV; formation energies were 0.5 eV off for Schottky and Frenkel pairs, nearly all in halides, and a like calculation of neutral oxygen vacancies was 0.8 eV off."}}, "run_times": {"this_property": ["Our DFT code, r²SCAN single point (12 atoms, 36 k-points): 11 s on 4 vCPUs (AMD EPYC).", "Our DFT code, r²SCAN single point (12 atoms, 140 k-points): 12 s on 16 vCPUs (AMD EPYC).", "Our DFT code, r²SCAN single point with band energies, 2 runs (12 atoms, 36 k-points): 9 s (bands at 66 k-points) and 17 s (bands at 126 k-points) on 16 vCPUs (AMD EPYC).", "Our DFT code, r²SCAN single point with band energies, 3 runs (12 atoms): from 16 s (60 k-points, bands at 4 k-points) to 18 s (36 k-points, bands at 15 k-points) on 4 vCPUs (AMD EPYC), summing to 51 s.", "Our DFT code, HSE06 single point with band energies (12 atoms, 36 k-points, bands at 5 k-points): 3.5 min on 16 vCPUs (AMD EPYC).", "Our DFT code, r²SCAN DFPT Γ-point phonons, permittivity and Born charges with their ground state (12 atoms, 48 k-points, further k-points of its own for the field's response): 71 s on 16 vCPUs (Intel Xeon).", "pydefect, finite-size charge corrections, 21 runs: 3 to 5 s each on 4 vCPUs, summing to 70 s.", "Its runs, timed or not, include those on the perfect crystal, and any on an element, but not those behind its hull of competing phases."]}}